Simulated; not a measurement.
{"formula": "Tl2VF4", "space_group": "I4/mmm", "property": "lattice thermal conductivity", "of": {"temperature_K": 300}, "method": {"name": "harmonic phonons by finite displacements in r²SCAN+U", "program": "Our DFT code for the forces and phonopy 4.13 for the interpolation, with our own scripts for the force constants and sums", "known_error": "In our tests of r²SCAN, 11 of 136 crystals with a measured structure had an imaginary mode, and in 7 crystals whose lowest mode was at 20i to 73i cm⁻¹, VASP's lay within 9 cm⁻¹ of it."}, "notes": ["Its magnetic state has less symmetry than its space group, as has any distortion that comes with it, which can split modes, and where it makes two kinds of one named point, the softer is listed.", "Wavevectors q are in the reciprocal axes of the conventional cell.", "The vibrations are calculated without spin–orbit coupling, which can shift them with such heavy atoms.", "The remaining notes are on the crystal's structure and ground state.", "In our tests on five chlorides and bromides, the gap in r²SCAN with a U was up to 1.5 eV too narrow. We have tested no fluoride, whose gap may be several eV too narrow.", "With spin–orbit coupling a gap in r²SCAN+U is usually too narrow, so it needn't be nearer the real one than the gap without.", "r²SCAN+U can choose the wrong magnetic order, or give one to a crystal that really has none."], "values": {"conductivity_W_per_m_K": null}, "structure": {"cell": {"a": 4.147, "c": 13.941}, "sites": [["Tl", "4e", 0, 0, 0.3498], ["V", "2a", 0, 0, 0], ["F", "4c", 0, 0.5, 0], ["F", "4e", 0, 0, 0.1492]], "relaxed_in": "r²SCAN+U (U = 1 eV on V)", "starting_structure": "a calculated one from the Alexandria database"}, "ground_state": {"method": "r²SCAN+U", "program": "our DFT code", "energy_above_hull_meV_per_atom": 31, "magnetic_order": "antiferromagnetic"}, "notes_on_the_results": {"notes": ["No conductivity was calculated, since the Boltzmann equation needs every phonon to be real.", "There are imaginary modes at 3 of the 5 wavevectors that were calculated. The lowest calculated mode is 23i cm⁻¹ at q = (1/2, 1/2, 0). It has 82% of its kinetic energy on F and 18% on Tl, and moves the atoms mostly perpendicular to c. F moves furthest. So the crystal would probably distort at 0 K, unless zero-point motion prevents it. Heat can make such a structure stable, which harmonic phonons can't show."]}, "run_times": {"this_property": ["Our DFT code, r²SCAN+U single point, 36 runs (spin-polarised): from 28 s (14 atoms, 256 k-points) to 4.0 min (28 atoms, 128 k-points) on 16 vCPUs, summing to 45 min.", "Our DFT code, PBEsol+U single point, 2 runs (14 atoms, spin-polarised): 6 s (36 k-points) and 11 s (192 k-points) on 4 vCPUs (AMD EPYC).", "Our DFT code, PBEsol+U relaxation, 2 runs (14 atoms, spin-polarised): 8 s (160 k-points, 2 steps) and 12 s (96 k-points, 6 steps) on 16 vCPUs (AMD EPYC).", "Our DFT code, PBEsol+U single point with band energies, 2 runs (14 atoms, 160 k-points, spin-polarised): 7 s (bands at 32 k-points) and 20 s (bands at 116 k-points) on 16 vCPUs.", "Our DFT code, PBEsol+U DFPT permittivity and Born charges with their ground state (14 atoms, 120 k-points, further k-points of its own for the field's response, spin-polarised): 30 s on 16 vCPUs (AMD EPYC).", "phonopy, phonon spectrum and thermal properties from given force constants (7 atoms): 2 s on 4 vCPUs (Intel Xeon).", "phonopy, phonon density of states from given force constants (7 atoms): 2 s on 4 vCPUs (Intel Xeon).", "Together these used 12 vCPU-hours."]}}